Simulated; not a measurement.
{"step": "Ru(Me-amd)* → Ru(CH3NC(CH3)NCH2)* + H*", "abbreviations": {"Me-amd": "N,N'-dimethylacetamidinate, C4H9N2"}, "face": "Ru(10-15)", "about": "Part of a network of reactions for the thermal atomic layer deposition of Ru on itself. The slab was cut from the crystal at rev-vdW-DF2's lattice (a = 2.711, c = 4.276 Å), and is 7.2 Å thick, with its lowest 50% of atoms held. It has narrow (0001) terraces, between steps of both close-packed sorts. In rev-vdW-DF2's tests of this slab with Cl, CO and an adatom, a finer k-mesh than the energies' moved an energy of adsorption by up to 0.01 eV (0.6%), a wider cell (where the site was the same) by 0.01 eV (0.6%), and more held layers by 0.13 eV (7.0%), where the percentages are of those energies' mean size.", "method": "Plane-wave PAW DFT in our DFT code. rev-vdW-DF2 made the structures and vibrations, from starts that learned potentials proposed, and r²SCAN+rVV10, optB88-vdW and RPBE are single points on those structures. optB88-vdW is close kin to rev-vdW-DF2, so their agreement shows little, and RPBE has no dispersion, so it binds large fragments too weakly. A star marks what is adsorbed. Each fragment is alone in its cell on a clean face, where a film that grows is crowded and rough. Energies are electronic, with no zero-point energy unless they say so. The slab is Ru80, with its lowest 40 atoms held, in a cell of 1.35 nm² by 25 Å, with a dipole correction. Its k-mesh is 2×2 shifted for structures and 3×3 for energies, which are extrapolated from a Gaussian smearing of 0.2 eV. Each energy had a search for lower electronic states. rev-vdW-DF2's also tested for a magnet, and the other methods have spin only where it found one. Wavenumbers are with the slab held still, so by the reduced mass the stretch of a bond to one of its atoms is too low, by up to about half where that atom is much the lighter. Reactants and products are each at their lowest found, and apart, from runs that aren't among those timed here. Atoms count as bonded within 1.22 times the sum of their covalent radii plus 0.1 Å, and hollows of different stacking aren't told apart.", "search": "The learned potential PET-MAD began 18 scans and 40 guesses with the bonds half made, and refined the lowest, which it also tried at 24 other places. Another learned potential climbed from 32 copies of the lowest tops. DFT tried 3 of the lowest paths, and a lower one may exist. Moves between sites and conformers are taken to be faster than the step. One calculator jumped between all these structures, which is the likely cause of any warning on its trajectory's energy.", "known_errors": ["Against 15 barriers of small molecules on Ru, Rh, Ir and NiAl, derived from measurements (three are those of functionals that match molecular beams, one of them RPBE), the mean absolute error was 0.41 eV (46% of the mean size) in rev-vdW-DF2, 0.50 (55%) in r²SCAN+rVV10, 0.35 (39%) in optB88-vdW and 0.16 (18%) in RPBE. On average rev-vdW-DF2 put the 7 from the gas 0.56 eV (77%) too low, the 5 splittings on the surface 0.29 eV (31%) too low and the 3 recombinations 0.28 eV (22%) too high. In rev-vdW-DF2, 29 differences between them of over 0.2 eV (0.87 on average) were 58% off, and 86% had the right sign. So rev-vdW-DF2 missed our pass mark (0.2 eV and 25%, with differences under 50% off and 85% right in sign). RPBE met it. Trends between faces are barely tested. No measured case had a halogen, a precursor or a large ligand, or was on Mo or a silicide.", "In all 26 whole reactions that were checked against tabulated enthalpies (of metal halides, carbonyls and RuO₄), all four methods put the way from the gaseous precursor to the film too far uphill, by a mean 1.6 to 1.9 eV a molecule (47% to 57% of the mean size). Their spread doesn't show this error, and how it's shared among the steps is unknown.", "A random 162 steps were searched again on PET-MAD alone, about three times as hard and from another seed. In rev-vdW-DF2 its top was over 0.1 eV lower (about 14% of a typical barrier) in 24, and that much higher in 11. Only 10 of the lower ones were converged saddles that lead to the products, and those were at most 0.5 eV lower.", "As a test of the program alone, VASP made r²SCAN+rVV10 single points on the same structures for 1099 steps of smaller fragments without spin. Its barriers differed from our DFT code's by a mean 0.004 eV (0.6% of their mean size), and by at most 0.03."], "outcome": "The top is a saddle that was converged on DFT's forces, with a negative curvature along its mode. DFT relaxations from its two sides gave the structures before and after it. Those could stop at 0.05 eV/Å, so either may be a shelf and no true minimum.", "top_above_the_reactants_eV": {"rev-vdW-DF2": 0.59, "r²SCAN+rVV10": 0.61, "optB88-vdW": 0.65, "RPBE": 0.46, "range": "0.19 eV, 33% of their mean size (0.06 eV without RPBE)"}, "reaction_energy_eV": {"rev-vdW-DF2": -0.28, "r²SCAN+rVV10": -0.31, "optB88-vdW": -0.25, "RPBE": -0.41, "range": "0.16 eV, 51% of their mean size (0.06 eV without RPBE)", "signs": "agree"}, "rates": {"about": "By transition-state theory, at kT/h over the highest in free energy of the top and the two sides, with no tunnelling, diffusion or count of equivalent paths. Where two fragments meet, a constant is per site, and is to be multiplied by both coverages. The adsorbate's atoms vibrate harmonically on a rigid slab, with imaginary modes and those under 50 cm⁻¹ raised to that, which understates the entropy of what is loosely bound.", "°C": [200, 300, 400], "forward": {"rev-vdW-DF2_zero_point_change_to_the_top_eV": -0.15, "rev-vdW-DF2_prefactor_over_the_top_at_300_°C_per_s": "3.9e+12", "log10_rate_constant_per_s": {"rev-vdW-DF2": [7.8, 8.7, 9.3], "r²SCAN+rVV10": [7.6, 8.5, 9.2], "optB88-vdW": [7.2, 8.2, 8.9], "RPBE": [9.2, 9.9, 10.3], "range": [2.0, 1.7, 1.4], "range_without_RPBE": [0.6, 0.5, 0.4]}}, "backward": {"rev-vdW-DF2_zero_point_change_to_the_top_eV": 0.01, "rev-vdW-DF2_prefactor_over_the_top_at_300_°C_per_s": "7.2e+12", "log10_rate_constant_per_s": {"rev-vdW-DF2": [3.4, 5.1, 6.3], "r²SCAN+rVV10": [2.8, 4.6, 5.9], "optB88-vdW": [3.2, 4.9, 6.1], "RPBE": [3.4, 5.1, 6.3], "range": [0.6, 0.5, 0.4], "range_without_RPBE": [0.6, 0.5, 0.4]}}}, "in_rev-vdW-DF2": {"apart": {"Ru(Me-amd)*": "Ru to 5 Ru; N to 1 Ru (×2)", "Ru(CH3NC(CH3)NCH2)*": "Ru to 5 Ru; C to 1 Ru; N to 1 Ru", "H*": "H to 2 Ru"}, "along_the_path": {"before": {"eV_against_the_top_on_the_structures_mesh": -0.41, "parting_C2–H5_Å": 1.12, "bonded": "Ru to 5 Ru; N to 1 Ru"}, "top": {"eV_against_the_top_on_the_structures_mesh": 0.0, "parting_C2–H5_Å": 1.51, "bonded": "Ru to 5 Ru; C to 1 Ru; H to 1 Ru; N to 1 Ru"}, "after": {"eV_against_the_top_on_the_structures_mesh": -0.81, "parting_C2–H5_Å": 2.52, "bonded": "Ru to 5 Ru; C to 1 Ru; H to 2 Ru; N to 1 Ru"}}, "at_the_top": {"bonds_to_the_slab_Å": {"Ru1–Ru(s)": [2.47, 2.53, 2.58, 2.64, 2.65], "C2–Ru(s)": [2.29], "H5–Ru(s)": [1.68], "N6–Ru(s)": [2.07]}, "own_bonds_Å": {"C2–N6": 1.43, "N6–C7": 1.34, "C7–C8": 1.51, "Ru1–N12": 2.01, "C7–N12": 1.34, "N12–C13": 1.46}, "bader_charge_e": -0.22, "bader_charges_e": {"Ru1": 0.21, "C2": 0.24, "N6": -1.09, "C7": 1.01, "C8": 0.02, "N12": -1.09, "C13": 0.33}, "work_function_eV": {"clean": 4.87, "with_it": 3.78}, "d_band_centre_of_the_bonded_atoms_when_clean_eV": -1.43, "largest_move_of_a_slab_atom_Å": 0.12, "wavenumbers_cm-1": "936i 44 73 87 113 123 139 161 172 199 221 239 295 311 371 389 520 527 557 644 726 833 965 1000 1025 1068 1094 1122 1155 1200 1349 1368 1383 1407 1409 1431 1440 1451 1460 1847 2906 2943 2950 2972 2989 3003 3020 3055", "structure_Å": "Ru1 0.00 0.00 0.55; C2 2.91 -3.07 2.09; H3 2.61 -3.58 3.02; H4 4.01 -3.02 2.04; H5 2.43 -4.36 1.46; N6 2.26 -1.82 1.89; C7 1.45 -1.29 2.82; C8 1.56 -1.71 4.26; H9 1.36 -0.86 4.93; H10 0.82 -2.50 4.50; H11 2.56 -2.09 4.49; N12 0.55 -0.38 2.45; C13 -0.24 0.35 3.44; H14 0.40 0.96 4.10; H15 -0.92 1.03 2.91; H16 -0.85 -0.33 4.05; Ru(s) -0.18 1.46 -1.51; Ru(s) 0.15 -1.38 -1.48; Ru(s) -2.25 -0.21 -0.69; Ru(s) 2.00 1.59 -0.12; Ru(s) 2.31 -1.14 -0.07; Ru(s) 2.71 -3.77 -0.09"}}, "run_times": ["a search for a fragment's poses with the learned potential PET-MAD (96 atoms): 1,435 s on 16 vCPUs (Intel Xeon).", "a search for a step's saddles with the learned potential PET-MAD (96 atoms): 802 s on 16 vCPUs (AMD EPYC).", "rev-vdW-DF2 search for a saddle and its ends in our DFT code, with the learned potential PET-MAD choosing the steps, 2 runs (96 atoms): 1,066 to 1,081 s each on 16 vCPUs (AMD EPYC, Intel Xeon).", "rev-vdW-DF2 relaxation of a slab in our DFT code (80 atoms): 45 s on 16 vCPUs (AMD EPYC).", "rev-vdW-DF2 single point on a slab in our DFT code, with a search for lower electronic states, 3 runs (80 to 96 atoms): 31 to 606 s each on 16 vCPUs (AMD EPYC, Intel Xeon).", "r²SCAN+rVV10 single point on a slab in our DFT code, with a search for lower electronic states, 2 runs (80 to 96 atoms): 170 to 509 s each on 16 vCPUs (AMD EPYC, Intel Xeon).", "optB88-vdW single point on a slab in our DFT code, with a search for lower electronic states, 2 runs (80 to 96 atoms): 45 to 67 s each on 16 vCPUs (AMD EPYC).", "RPBE single point on a slab in our DFT code, with a search for lower electronic states, 2 runs (80 to 96 atoms): 39 to 138 s each on 16 vCPUs (AMD EPYC, Intel Xeon).", "searches for saddles and their ends with a learned potential, and not DFT (96 atoms): 33 s on one shared H100.", "rev-vdW-DF2 force constants of an adsorbate by finite differences in our DFT code, 3 runs (96 atoms): 872 to 3,043 s each on 16 vCPUs (Intel Xeon)."]}